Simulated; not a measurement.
{"formula": "CaNi5P2", "space_group": "Immm", "property": "optical response and colour of a metal", "method": {"name": "r²SCAN", "program": "dft", "known_error": "In our tests on 21 metals, its reflectance near 633 nm missed the measured one by 4 percentage points in the median, but by 19 to 28 in copper, TiN and AuAl₂, and in an earlier test by 38 in VN."}, "notes": ["The spectrum is that of independent particles, without local fields or spin–orbit coupling. The free electrons' damping isn't calculated, but taken as 0.1 eV. The transitions between bands are smeared by 0.1 eV, and their lifetimes, which would smooth peaks and dips, are left out.", "A reflectance is a flat surface's at normal incidence, and the colour is that of its mirror reflection in daylight. They and ε are means over polarisations. The film is free-standing and has that mean ε, and the sunlight is AM1.5G. The sphere is far smaller than the wavelength, and a value for a range is a mean over photon energy.", "These are the figures of the magnetic order that is given, and can change much with that order. The plasma energy and colour can be far off if the moments are false.", "The lowest plasmon is taken as the first energy at which ε₁ rises through zero with an ε₂ under 2, or under 5 if that zero is sharp. The strongest peak of energy loss can lie far higher. Over 8 eV ε₁ often grazes zero, so the plasmon can be many eV wide, and another zero could have counted. Its energy hasn't been tested against measurement."], "caution": "The crystal's structure or ground state is in some doubt; see the notes after the results.", "structure": {"cell": {"a": 3.612, "b": 6.434, "c": 8.831}, "sites": [["Ca", "2a", 0, 0, 0], ["Ni", "2d", 0.5, 0, 0.5], ["Ni", "8l", 0, 0.1878, 0.3435], ["P", "4j", 0.5, 0, 0.2553]], "relaxed_in": "r²SCAN", "starting_structure": "a calculated one from the Open Quantum Materials Database"}, "values": {"unscreened_plasma_energy_of_free_electrons_eV": 3.25, "least_unscreened_plasma_energy_over_polarisations_eV": 3.08, "polarisation_of_plasmon_and_onset": "none, as they are those of the mean ε", "lowest_plasmon_eV": 17.82, "interband_onset_eV": null, "reflectance_percent": {"450 nm": 49, "550 nm": 51, "633 nm": 56, "650 nm": 56}, "permittivity_at_633_nm": {"ε1": -4.2, "ε2": 15}, "interband_ε2": {"0.5 eV": 87, "0.75 eV": 43, "1 eV": 28, "1.25 eV": 23, "1.5 eV": 20, "2 eV": 14, "3 eV": 8.0, "5 eV": 5.5}, "plasmonic_quality_−ε1/ε2_at_633_nm": 0.28, "colour_CIELAB": {"L*": 77, "a*": 2, "b*": 3, "C*": 4}, "sunlight_absorbed_by_an_opaque_piece_percent": 42, "daylight_through_a_10_nm_film_percent": 32, "width_of_hyperbolic_range_eV": 0.0, "absorption_of_a_small_sphere_in_water_um2_per_um3": {"400 to 700 nm": 23, "700 to 1350 nm": 6.3}, "mean_interband_ε2_from_800_to_2500_nm": 35}, "ground_state": {"method": "r²SCAN", "program": "dft", "energy_above_hull_meV_per_atom": 6, "magnetic_order": "ferromagnetic", "kind_of_order_is_decided_in_this_method": false}, "notes_on_the_results": {"notes": ["The DFT code found the electrons' ground state again for the spectrum, with its own PAW datasets, at the structure that an earlier build had relaxed. Its warning of lost_moment is only that some moments ended smaller than they began. We checked that they keep the ground state's order, and roughly its sizes. The spectrum's ε₁ includes, at each photon energy, the part from the empty bands above those that are summed, and from the atoms' cores where their datasets allow that.", "The free electrons' plasma energy is 3.25 eV (3.1 along a, 3.2 along b and 3.4 along c). The mean ε₁ first rises through zero at 3.30 eV, but with an ε₂ of 7.6 that is too damped to count as a plasmon. The lowest zero that is sharp, or has little loss, is the plasmon at 17.82 eV.", "Up to 8 eV, the mean ε₂ of the transitions between bands has a local peak of 5.8 at 6.7 eV. It is already over 1 at 0.3 eV, the lowest energy that is looked at, so no onset is given. A clear window, in which it stays under 1 just above the plasmon, is looked for only where the plasmon lies under 5 eV.", "At 633 nm, depending on the polarisation, it reflects 52% along a, 59% along b and 56% along c, a contrast of 7 points.", "Between 0.5 and 5 eV, a small sphere of it in water absorbs with its most prominent peak at 4.16 eV, where its cross-section for each volume is 60 μm² per μm³ and ε is −1.3 + 5.7i for the polarisation that absorbs most. The sphere's plasmon needs ε₁ near −3.5 and a small ε₂.", "From 3.72 eV to 4.43 eV, ε₁ is negative for one polarisation and positive for another, and that is the widest of several such stretches. But to count as hyperbolic it has to be larger in size than ε₂ in both, and no such range is 0.05 eV wide. Within that stretch it comes nearest at 4.18 eV, where ε is −0.73 + 6.0i along a, −1.3 + 5.6i along b and 0.92 + 4.1i along c.", "The remaining notes are on the crystal's structure and ground state.", "The magnetic order is undecided, since the lowest states are too close to rank with confidence. DFT often gives a metal weak moments that the real one lacks, so this one's may not be real."]}, "run_times": {"this_property": ["r²SCAN single point with independent-particle optics (8 atoms, 864 k-points, 65 empty bands, k·p interpolation between 432 of the k-points, spin-polarised): 78 s on 16 vCPUs (Intel Xeon)."]}}